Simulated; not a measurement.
{"formula": "Ho2Zn(SO4)2(TeO3)2", "space_group": "P-1", "property": "elastic stiffness", "method": {"name": "r²SCAN, from the stresses under strains of about 1% with the atoms relaxed, at 0 K", "program": "our DFT code", "known_error": "In our tests of r²SCAN on semiconductors and insulators without moments, the bulk modulus was typically 6% from the measured one (167 crystals), and the shear modulus 4%, mostly too high (57)."}, "notes": ["The constants are the independent ones, in Voigt's notation, with x along a and y in the plane of a and b.", "The first three moduli are a polycrystal's, as Hill's means of Reuss's and Voigt's bounds, and they give the sound speeds and the Debye temperature. The hydrostatic bulk modulus is a single crystal's, in the limit of zero pressure. The minimum conductivity is Cahill's estimate of what vibrations alone would carry in the same solid fully disordered, at high temperature, and isn't the crystal's.", "An elastically stable crystal can still have unstable vibrations.", "With 4f held in the core, any softening from those electrons' order or their response to a strain is left out. In our tests on 19 such crystals of trivalent lanthanides, eight of them elements, the bulk modulus was typically 4% from the measured one.", "The values leave out spin–orbit coupling.", "The remaining notes are on the crystal's structure and ground state.", "Ho is calculated as trivalent, with its 4f electrons held in the core, so their moment and levels are left out. Its PAW file is pslibrary's, regenerated with an added f projector that was set by agreement with VASP.", "The gap in r²SCAN is usually too narrow, but the 4f levels that are left out, above all Pr's and Tb's, can really lie inside a wide gap, and make the real one narrower still.", "The ground state's values with spin–orbit coupling are our DFT code's without it, plus the changes that VASP finds in r²SCAN, since our DFT code can't add it with our PAW files that hold 4f electrons in the core."], "values": {"bulk_modulus_GPa": 53.6, "shear_modulus_GPa": 33.1, "young_modulus_GPa": 82.3, "poisson_ratio": 0.24, "elastically_stable": true, "elastic_constants_GPa": {"C11": 116, "C12": 23.6, "C13": 39.8, "C22": 110, "C23": 37.4, "C33": 83.7, "C44": 40.9, "C55": 42.1, "C66": 27.6, "C14": 6.8, "C15": -9.3, "C16": 16.8, "C24": 0.3, "C25": -9.2, "C26": -2.7, "C34": 8.1, "C35": -0.8, "C36": 11.4, "C45": 4.6, "C46": -3.0, "C56": 7.5}, "density_g_per_cm3": 5.52, "hydrostatic_bulk_modulus_GPa": 50.4, "bulk_modulus_bounds_GPa": [50.4, 56.8], "shear_modulus_bounds_GPa": [30.1, 36.1], "universal_anisotropy_index": 1.1, "bulk_over_shear_modulus": 1.62, "young_moduli_along_x_y_z_GPa": [87.0, 88.5, 58.4], "linear_compressibilities_along_x_y_z_per_TPa": [6.62, 5.12, 8.1], "longitudinal_sound_speed_km_per_s": 4.21, "transverse_sound_speed_km_per_s": 2.45, "mean_sound_speed_km_per_s": 2.71, "debye_temperature_K": 340, "minimum_lattice_thermal_conductivity_W_per_m_K": 0.9}, "structure": {"cell": {"a": 5.232, "b": 7.776, "c": 8.055, "alpha": 64.27, "beta": 73.24, "gamma": 85.44}, "sites": [["Ho", "2i", 0.0775, 0.2518, 0.5177], ["Zn", "1a", 0, 0, 0], ["Te", "2i", 0.4847, 0.7255, 0.1625], ["S", "2i", 0.2408, 0.7538, 0.7483], ["O", "2i", 0.1092, 0.5913, 0.751], ["O", "2i", 0.1336, 0.77, 0.9304], ["O", "2i", 0.1785, 0.9249, 0.5865], ["O", "2i", 0.2479, 0.5593, 0.3958], ["O", "2i", 0.2487, 0.923, 0.1686], ["O", "2i", 0.2783, 0.1943, 0.7459], ["O", "2i", 0.4686, 0.2672, 0.2871]], "relaxed_in": "r²SCAN", "starting_structure": "a calculated one from the Materials Project"}, "ground_state": {"method": "r²SCAN", "program": "our DFT code", "energy_above_hull_meV_per_atom": 0, "magnetic_order_without_4f_moments": "none"}, "run_times": {"this_property": ["Our DFT code, r²SCAN relaxation in a fixed cell for the elastic constants, 13 runs (21 atoms, 80 k-points): from 20 s (3 steps) to 45 s (7 steps) on 16 vCPUs, summing to 6.2 min."]}}